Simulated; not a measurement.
{"formula": "La4Cu6MnS10", "space_group": "P-1", "property": "the band gap in the modified Becke–Johnson potential, a semilocal stand-in for a hybrid", "method": {"name": "the mBJ potential, starting from the crystal as relaxed in r²SCAN", "program": "VASP 6.6.1", "run_in": "mBJ", "in_general": "Tran and Blaha's potential (2009) is made for gaps. It is self-consistent on the ground state's structure and magnetic order, without spin–orbit coupling. In our tests against measured gaps, it erred by 0.2 eV without bias for 29 common s–p semiconductors, where r²SCAN was 0.55 too low. mBJ averaged 0.7 too low for wide-gap insulators, 0.4 for empty d shells and 1.3 for copper(I). Open d shells can be far off. VASP gives the potential and its levels, and our own scripts find the band edges.", "caveats": ["The authors of mBJ fitted its two parameters to the measured band gaps of 23 solids, and this crystal may have been among them."]}, "structure": {"cell": {"a": 6.604, "b": 7.301, "c": 8.822, "alpha": 83.56, "beta": 74.3, "gamma": 89.86}, "sites": [["La", "2i", 0.2234, 0.426, 0.6722], ["La", "2i", 0.4421, 0.0899, 0.2523], ["Cu", "2i", 0.057, 0.8391, 0.5492], ["Cu", "2i", 0.1671, 0.4041, 0.0734], ["Cu", "2i", 0.2764, 0.7039, 0.1543], ["Mn", "1a", 0, 0, 0], ["S", "2i", 0.0293, 0.9142, 0.283], ["S", "2i", 0.1802, 0.4069, 0.3315], ["S", "2i", 0.1804, 0.6924, 0.9187], ["S", "2i", 0.372, 0.2056, 0.9258], ["S", "2i", 0.41, 0.7707, 0.4997]], "relaxed_in": "r²SCAN", "starting_structure": "a measured one from the Crystallography Open Database"}, "values": {"band_gap_in_mBJ_in_eV": 1.63, "excess_of_the_least_direct_gap_over_the_band_gap_in_mBJ_in_eV": 0.03}, "notes_on_the_results": {"notes": ["Band gap in mBJ, by VASP, on the structure and in the magnetic order that r²SCAN gave: 1.63 eV, indirect. The least direct gap is 1.66 eV. That is in the zone of the magnetic cell, which is twice as large as the crystal's primitive cell and folds its bands.", "The potential's strength c, which follows from the cell's mean of |∇ρ|/ρ, is 1.24. Becke and Johnson's own potential has c = 1.", "Band gap in r²SCAN itself, by our DFT code in the ground state: 1.73 eV, direct.", "Moments within atomic spheres in mBJ: Mn 4.33 μB (r²SCAN has 4.34)."]}, "run_times": {"this_calculation": ["VASP, mBJ ground state and band-edge search, including its r²SCAN start (42 atoms, 18 k-points, spin-polarised): 18 h on 16 vCPUs (AMD EPYC)."]}}